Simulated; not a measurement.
{"material": "amorphous Ti₀.₉Zn₀.₁O₁.₃₈N₀.₃₅ on GaN", "family": "amorphous insulators on GaN and silicon carbide", "design": {"channel": "GaN", "host": "Ti", "guest": "Zn", "share": 0.1, "nitrogen": 0.2}, "what": "one cell of amorphous Ti₀.₉Zn₀.₁O₁.₃₈N₀.₃₅", "formula": "Ti36Zn4N14O55", "method": "Quenched from the melt with the learned potential PET-MAD, which also gave the vibrations, and relaxed with its cell in r²SCAN (our DFT code). The gap with vibrations is from one snapshot, so its difference from the gap at rest is noisy. A gap is at Γ. It passes over one filled level for every 20 anions, and up to as many empty ones that are spread over fewer than ten atoms. The optical permittivity is from r²SCAN in VASP.", "check_against_measurements": {"summary": "Barriers for holes were compared with 18 photoemission values from three groups, mostly of simple oxides on GaN. A change of insulator within one group's values was 0.63 eV off, against 1.03 eV for predicting no change, but among the metal oxides alone it was hardly better than predicting no change. Barriers for electrons failed the same check (1.6 eV off, no better than no change), and oxynitrides, the interface's own dipole and the other properties are unchecked.", "properties": {"barrier for holes": {"bar": "missed, with an error in a change of 0.63 eV, where 0.5 was allowed and predicting no change gives 1.03", "least_change_taken_as_resolved": "0.65 eV"}}, "failed": {"barrier for electrons": "an error in a change of 1.63 eV, against a bar of 0.50 and 1.60 for predicting no change"}}, "known_limit": "Against 12 measured cases on GaN and SiC, ten of this method's conduction edges were within about 0.8 eV, as often high as low. MgO's was about 3 eV too low, and that of an oxide of Al and Ti 1.5 eV too high. So a change in the barrier for electrons between insulators was no better than predicting none.", "caveats": ["By our own rule, a cell is partly crystallised if its cations' strongest Bragg peak is over half a perfect crystal's. Glassy ones have 0.15 to 0.4 of it, and some lie between.", "The hybrid's gaps of these glasses can miss those of real films by about 2 eV either way. Silica's is 9.9 eV against a measured 8.9 (Afanas'ev and Stesmans, 2000), and MgO's barriers on GaN are 2.3 eV for holes and 0.1 for electrons, against a measured 1.2 and 2.8 (Supardan and colleagues, 2019)."], "quench_ps": 15.0, "partly_crystallised": false, "gap_ev": {"r2scan": 2.539, "hse06": 3.542, "dielectric_dependent_pbe0": 3.673, "dielectric_dependent_pbe0_with_vibrations": 3.521}, "cations": {"Ti": {"anions_around": 5.583, "median_bond_angstrom": 1.953}, "Zn": {"anions_around": 3.75, "median_bond_angstrom": 1.979}}, "largest_force_left_ev_angstrom": 0.044, "structure_from_learned_potential": {"lattice_angstrom": [[11.022, 0.0, 0.0], [0.0, 11.022, 0.0], [0.0, 0.0, 11.022]], "sites_fractional": [["Ti", 0.5398, 0.3642, 0.8401], ["Ti", 0.7593, 0.2005, 0.9975], ["Ti", 0.0374, 0.137, 0.1112], ["O", 0.8231, 0.9366, 0.5546], ["Ti", 0.6188, 0.5708, 0.1937], ["O", 0.9116, 0.8382, 0.3378], ["Ti", 0.1396, 0.7948, 0.6589], ["O", 0.5229, 0.5932, 0.6067], ["O", 0.0212, 0.4953, 0.5665], ["N", 0.8245, 0.2209, 0.533], ["O", 0.1903, 0.8985, 0.3429], ["Ti", 0.0118, 0.6218, 0.0074], ["O", 0.1693, 0.8718, 0.9911], ["N", 0.1748, 0.1501, 0.2507], ["O", 0.0631, 0.2007, 0.5294], ["O", 0.7954, 0.8597, 0.1252], ["Zn", 0.4992, 0.1018, 0.9514], ["O", 0.5905, 0.2599, 0.9605], ["Ti", 0.5681, 0.6427, 0.7656], ["Ti", 0.1521, 0.8493, 0.1474], ["Ti", 0.2736, 0.2985, 0.7487], ["Ti", 0.5673, 0.089, 0.2945], ["N", 0.8, 0.5954, 0.0937], ["O", 0.4193, 0.1699, 0.3025], ["O", 0.3234, 0.8223, 0.5456], ["N", 0.4149, 0.6996, 0.8241], ["O", 0.0325, 0.9754, 0.1733], ["Ti", 0.8811, 0.5418, 0.4639], ["Ti", 0.2874, 0.0394, 0.308], ["O", 0.9186, 0.5819, 0.3085], ["N", 0.6399, 0.9942, 0.9084], ["Zn", 0.7817, 0.5065, 0.9347], ["N", 0.2745, 0.4485, 0.1507], ["O", 0.4587, 0.9354, 0.3305], ["Ti", 0.7581, 0.0698, 0.4794], ["O", 0.4648, 0.6163, 0.1487], ["Ti", 0.1697, 0.3187, 0.2364], ["O", 0.8972, 0.3732, 0.7311], ["Ti", 0.1753, 0.4466, 0.4861], ["O", 0.1462, 0.2721, 0.0598], ["Ti", 0.5719, 0.635, 0.4576], ["Ti", 0.9424, 0.8359, 0.502], ["O", 0.0117, 0.7362, 0.1323], ["O", 0.8632, 0.6887, 0.5369], ["O", 0.5901, 0.8016, 0.5071], ["N", 0.5287, 0.4944, 0.3375], ["Ti", 0.1752, 0.4292, 0.0167], ["Ti", 0.2456, 0.7553, 0.4116], ["O", 0.0743, 0.9498, 0.5639], ["O", 0.8224, 0.3476, 0.0315], ["O", 0.1429, 0.4011, 0.8249], ["O", 0.847, 0.3809, 0.3695], ["Ti", 0.8653, 0.9759, 0.2397], ["O", 0.5895, 0.0735, 0.1278], ["O", 0.7119, 0.5141, 0.4842], ["O", 0.0624, 0.0882, 0.9579], ["O", 0.5148, 0.2808, 0.5167], ["O", 0.2239, 0.9094, 0.7553], ["O", 0.1907, 0.148, 0.7488], ["N", 0.0267, 0.4794, 0.0895], ["O", 0.101, 0.7371, 0.4982], ["O", 0.3704, 0.4316, 0.8431], ["Ti", 0.0162, 0.4813, 0.7442], ["O", 0.7005, 0.4197, 0.2126], ["O", 0.4324, 0.223, 0.7543], ["Ti", 0.8815, 0.4249, 0.1875], ["Ti", 0.4179, 0.8051, 0.2099], ["Ti", 0.4748, 0.9105, 0.5109], ["N", 0.686, 0.7655, 0.767], ["O", 0.315, 0.9337, 0.1609], ["O", 0.684, 0.6837, 0.2933], ["O", 0.1795, 0.6048, 0.9585], ["O", 0.2961, 0.3689, 0.3591], ["O", 0.7008, 0.0868, 0.6713], ["Ti", 0.9513, 0.2419, 0.4118], ["Ti", 0.3581, 0.5397, 0.2695], ["Ti", 0.2915, 0.5906, 0.8296], ["Zn", 0.392, 0.8598, 0.7642], ["O", 0.2452, 0.5766, 0.4112], ["N", 0.3046, 0.0908, 0.4905], ["O", 0.8498, 0.1038, 0.1089], ["O", 0.9076, 0.0869, 0.3662], ["N", 0.4971, 0.973, 0.6827], ["N", 0.623, 0.5065, 0.8589], ["O", 0.2605, 0.718, 0.2191], ["O", 0.1851, 0.6306, 0.7091], ["O", 0.6399, 0.3012, 0.7113], ["Ti", 0.6525, 0.9341, 0.7507], ["Ti", 0.6598, 0.3794, 0.3773], ["Ti", 0.3663, 0.2499, 0.4564], ["Ti", 0.8464, 0.7068, 0.2063], ["N", 0.266, 0.3452, 0.5926], ["O", 0.6643, 0.2166, 0.3351], ["O", 0.7139, 0.9867, 0.318], ["O", 0.9904, 0.7977, 0.7084], ["N", 0.9298, 0.5855, 0.8508], ["O", 0.3357, 0.0663, 0.9427], ["Ti", 0.1965, 0.016, 0.8914], ["Ti", 0.7969, 0.2444, 0.7005], ["O", 0.576, 0.0611, 0.4846], ["O", 0.4268, 0.706, 0.3636], ["Ti", 0.544, 0.1568, 0.6396], ["Zn", 0.8476, 0.7125, 0.7556], ["Ti", 0.6524, 0.9299, 0.0617], ["Ti", 0.161, 0.0865, 0.5887], ["O", 0.5324, 0.8269, 0.0908], ["O", 0.9739, 0.2769, 0.2116], ["O", 0.0758, 0.3764, 0.3741], ["O", 0.8258, 0.1756, 0.8555]]}, "structure_after_r2scan": {"lattice_angstrom": [[10.898, 0.022, 0.066], [0.022, 11.154, 0.028], [0.066, 0.028, 10.973]], "sites_fractional": [["Ti", 0.539, 0.366, 0.8402], ["Ti", 0.7537, 0.2063, 0.0125], ["Ti", 0.0384, 0.1387, 0.1125], ["O", 0.812, 0.9295, 0.566], ["Ti", 0.6248, 0.575, 0.1927], ["O", 0.9108, 0.8374, 0.3426], ["Ti", 0.1431, 0.7918, 0.6561], ["O", 0.5176, 0.5972, 0.6081], ["O", 0.0229, 0.4943, 0.568], ["N", 0.8275, 0.2143, 0.5401], ["O", 0.1931, 0.8993, 0.3411], ["Ti", 0.0077, 0.6207, 0.0092], ["O", 0.1683, 0.8713, 0.9846], ["N", 0.1794, 0.1525, 0.249], ["O", 0.0705, 0.1931, 0.5267], ["O", 0.7988, 0.8638, 0.1281], ["Zn", 0.5029, 0.1021, 0.9381], ["O", 0.5853, 0.2602, 0.9612], ["Ti", 0.5665, 0.6429, 0.766], ["Ti", 0.1538, 0.8506, 0.1431], ["Ti", 0.2703, 0.2964, 0.7469], ["Ti", 0.5772, 0.0943, 0.2918], ["N", 0.7956, 0.6036, 0.0946], ["O", 0.422, 0.1677, 0.2994], ["O", 0.3187, 0.8217, 0.5424], ["N", 0.4117, 0.7035, 0.828], ["O", 0.0362, 0.9761, 0.1736], ["Ti", 0.8804, 0.5396, 0.466], ["Ti", 0.2909, 0.0378, 0.3022], ["O", 0.9163, 0.5804, 0.3095], ["N", 0.6358, 0.9818, 0.8984], ["Zn", 0.7802, 0.5078, 0.9386], ["N", 0.2777, 0.4459, 0.1479], ["O", 0.4603, 0.9381, 0.3262], ["Ti", 0.76, 0.0658, 0.4854], ["O", 0.4683, 0.6166, 0.1475], ["Ti", 0.1704, 0.3189, 0.2362], ["O", 0.8953, 0.37, 0.7341], ["Ti", 0.1783, 0.4473, 0.4849], ["O", 0.1417, 0.2763, 0.0606], ["Ti", 0.569, 0.6388, 0.4582], ["Ti", 0.94, 0.8342, 0.5087], ["O", 0.0111, 0.7366, 0.1316], ["O", 0.8617, 0.6844, 0.5435], ["O", 0.5839, 0.8036, 0.5047], ["N", 0.5234, 0.4964, 0.3417], ["Ti", 0.1759, 0.4301, 0.0162], ["Ti", 0.243, 0.7546, 0.4071], ["O", 0.07, 0.9463, 0.5581], ["O", 0.818, 0.3511, 0.0408], ["O", 0.1417, 0.3967, 0.8261], ["O", 0.8481, 0.3807, 0.3798], ["Ti", 0.87, 0.9756, 0.2432], ["O", 0.6072, 0.08, 0.1205], ["O", 0.7075, 0.5161, 0.4853], ["O", 0.063, 0.0898, 0.9593], ["O", 0.5158, 0.2828, 0.5114], ["O", 0.222, 0.9146, 0.7465], ["O", 0.1875, 0.1475, 0.7478], ["N", 0.0245, 0.4804, 0.0934], ["O", 0.0982, 0.7338, 0.4969], ["O", 0.3692, 0.4323, 0.8389], ["Ti", 0.0156, 0.4776, 0.7459], ["O", 0.7028, 0.4267, 0.2224], ["O", 0.4309, 0.2203, 0.7548], ["Ti", 0.884, 0.4238, 0.1973], ["Ti", 0.4196, 0.8074, 0.2096], ["Ti", 0.4689, 0.9141, 0.5081], ["N", 0.6844, 0.7613, 0.7599], ["O", 0.3158, 0.9357, 0.1558], ["O", 0.6843, 0.6859, 0.2965], ["O", 0.1761, 0.6021, 0.9567], ["O", 0.2986, 0.3689, 0.3568], ["O", 0.6974, 0.0895, 0.6745], ["Ti", 0.9525, 0.2388, 0.4171], ["Ti", 0.3615, 0.539, 0.2674], ["Ti", 0.293, 0.5907, 0.8277], ["Zn", 0.3933, 0.864, 0.7706], ["O", 0.2457, 0.5768, 0.4052], ["N", 0.3093, 0.0874, 0.4914], ["O", 0.8549, 0.1069, 0.1153], ["O", 0.9091, 0.0849, 0.3707], ["N", 0.4956, 0.973, 0.678], ["N", 0.6231, 0.5055, 0.8576], ["O", 0.2597, 0.7221, 0.2143], ["O", 0.1863, 0.6303, 0.7073], ["O", 0.6381, 0.3027, 0.7091], ["Ti", 0.6543, 0.929, 0.7385], ["Ti", 0.6529, 0.3829, 0.385], ["Ti", 0.3662, 0.2469, 0.4508], ["Ti", 0.847, 0.7111, 0.2087], ["N", 0.2684, 0.3452, 0.591], ["O", 0.6676, 0.2219, 0.3297], ["O", 0.7153, 0.9885, 0.3218], ["O", 0.9909, 0.7965, 0.7068], ["N", 0.9293, 0.5829, 0.8503], ["O", 0.3377, 0.0602, 0.9365], ["Ti", 0.1951, 0.0153, 0.8872], ["Ti", 0.7951, 0.2421, 0.7092], ["O", 0.5774, 0.0641, 0.4823], ["O", 0.4254, 0.7086, 0.3601], ["Ti", 0.5425, 0.1581, 0.6374], ["Zn", 0.8469, 0.7015, 0.744], ["Ti", 0.6574, 0.932, 0.0558], ["Ti", 0.1635, 0.0777, 0.5903], ["O", 0.5389, 0.8292, 0.0941], ["O", 0.9739, 0.2775, 0.2172], ["O", 0.0775, 0.3737, 0.3777], ["O", 0.816, 0.177, 0.8673]]}, "run_times": ["r²SCAN and HSE06 on the channel's crystal in our DFT code (4 atoms): 11 s on 16 vCPUs (Intel Xeon).", "melt, quench and vibrations of the glass with PET-MAD, 6 runs (109 atoms): 2,944 to 3,206 s each on 4 vCPUs (AMD EPYC).", "r²SCAN relaxation of the glass in our DFT code, 6 runs (109 atoms): 180 to 364 s each on 16 vCPUs (AMD EPYC).", "levels of the glass in our DFT code, once with HSE06 and twice with dielectric-dependent PBE0, 6 runs (109 atoms): 330 to 1,039 s each on 16 vCPUs (AMD EPYC, Intel Xeon).", "melt and quench of the insulator on the channel with PET-MAD, 10 runs (291 atoms): 1,472 to 1,752 s each on 16 vCPUs (AMD EPYC).", "r²SCAN relaxation of the stack in our DFT code, 10 runs (381 atoms): 394 to 645 s each on 16 vCPUs (AMD EPYC, Intel Xeon)."]}